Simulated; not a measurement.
{"formula": "C10H10F2N6O6", "space_group": "P2_1/c", "property": "effective masses", "method": {"name": "r²SCAN+rVV10 without spin–orbit coupling or phonons, as the bare bands' conductivity masses, averaged over each edge's carriers at 300 K", "program": "The DFT code and BoltzTraP2 26.3.1"}, "notes": ["A carrier's mass is the harmonic mean over directions.", "The distance to the next band is the least at one k-point, among the states within 0.1 eV of the edge.", "A density-of-states mass gives the effective density of states at 300 K, and can lie under the conductivity mass where a band isn't parabolic.", "Values are capped at 50 mₑ. A heavier mass is only rough, and the interpolation's noise can make it far too light.", "Coordinates of k are in the reciprocal axes of the conventional cell.", "The remaining notes are on the crystal's structure and ground state.", "In a crystal of molecules, the gap in r²SCAN+rVV10 was typically 35 to 45% narrower than by G₀W₀ in our tests."], "caution": "Some of these results are doubtful; see the notes after them.", "values": {"electron_mass_mₑ": 7.3, "electron_masses_by_direction_mₑ": {"at 13° from the normal to the ab plane": 5.5, "along b": 8.4, "at 13° from a": 9.3}, "electron_density_of_states_mass_mₑ": 10, "effective_density_of_conduction_states_at_300_K_per_cm3": 7.9e+20, "conduction_bottom_at": "near k = (0.33, 0, 0.11)", "distance_to_the_next_conduction_band_eV": 0.0, "hole_mass_mₑ": 32, "hole_masses_by_direction_mₑ": {"along b": 22, "at 10° from the normal to the ab plane": 26, "at 10° from a": "over 50"}, "hole_density_of_states_mass_mₑ": 24, "effective_density_of_valence_states_at_300_K_per_cm3": 3e+21, "valence_top_at": "near k = (0.38, 0, 0.33)", "distance_to_the_next_valence_band_eV": 0.0}, "structure": {"cell": {"a": 5.187, "b": 15.145, "c": 7.717, "beta": 93.9}, "sites": [["C", "4e", 0.0472, 0.2432, 0.2486], ["C", "4e", 0.1796, 0.1071, 0.6842], ["C", "4e", 0.3884, 0.1431, 0.5992], ["C", "4e", 0.3902, 0.5184, 0.5537], ["C", "4e", 0.4205, 0.2311, 0.588], ["H", "4e", 0.0179, 0.0021, 0.237], ["H", "4e", 0.1283, 0.6411, 0.6714], ["H", "4e", 0.2602, 0.5212, 0.1471], ["H", "4e", 0.2746, 0.1455, 0.1455], ["H", "4e", 0.4237, 0.7387, 0.477], ["O", "4e", 0.1005, 0.694, 0.1807], ["O", "4e", 0.2631, 0.0373, 0.1345], ["O", "4e", 0.3567, 0.6001, 0.5542], ["N", "4e", 0.0214, 0.1658, 0.756], ["N", "4e", 0.1382, 0.022, 0.698], ["N", "4e", 0.2507, 0.2138, 0.1589], ["F", "4e", 0.4437, 0.5859, 0.964]], "relaxed_in": "r²SCAN+rVV10", "starting_structure": "a measured one from the Crystallography Open Database"}, "ground_state": {"method": "r²SCAN+rVV10", "program": "dft", "energy_above_hull_meV_per_atom": 161, "magnetic_order": "none"}, "notes_on_the_results": {"notes": ["Holes, whose edge lies at a point near k = (0.38, 0, 0.33): 21.9 mₑ along b, 25.9 at 10° from the normal to the ab plane and 110 at 10° from a, with a harmonic mean of 32.0. Their density-of-states mass, with all bands and valleys, is 24.4 mₑ. At the edge's own wavevector, the next band lies 0.06 eV lower. Among the states within 0.1 eV of the edge, that vertical distance falls to zero.", "HSE06 puts the conduction bottom at zone-boundary point k = (0.5, 0, 0), so the electrons' masses may differ from these."], "on_the_method": {"known_error": "We have no test on crystals of molecules or on bands as narrow as its electrons' and holes', whose masses depend strongly on the functional, and whose real carriers often hop as small polarons."}}, "run_times": {"this_property": ["r²SCAN+rVV10 single point with band energies, 6 runs (68 atoms, 24 k-points): from 8 s (bands at 2 k-points) to 1.9 min (bands at 320 k-points) on 16 vCPUs, summing to 5.5 min.", "BoltzTraP2, band interpolation and Boltzmann transport (68 atoms, 12 bands, 398 irreducible k-points): 4 s on 4 vCPUs (AMD EPYC).", "Together these used 88 vCPU-minutes."]}}